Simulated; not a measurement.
{"formula": "Ba5Sb2OS", "space_group": "P4/mmm", "property": "band gap under pressure", "method": {"name": "r²SCAN+rVV10, from cells of slightly less and more volume with the shape and atoms relaxed, at 0 K", "program": "dft", "known_error": "In our tests of r²SCAN on nine mostly stiff crystals without moments, the gap's dE/d ln V was on average 1.0 eV from the measured one and its dE/dP 7 meV per GPa, though a soft crystal's error per GPa can be many times that."}, "notes": ["The slopes leave out spin–orbit coupling, which can change them.", "The remaining notes are on the crystal's structure and ground state.", "Without spin–orbit coupling, a narrow gap in r²SCAN+rVV10 of a compound of Sb, Te, Hg or Tl can be too wide as well as too narrow.", "With spin–orbit coupling a gap in r²SCAN+rVV10 is usually too narrow, so it needn't be nearer the real one than the gap without."], "structure": {"cell": {"a": 5.138, "c": 12.299}, "sites": [["Ba", "1a", 0, 0, 0], ["Ba", "2e", 0, 0.5, 0.5], ["Ba", "2h", 0.5, 0.5, 0.2454], ["Sb", "2g", 0, 0, 0.2904], ["O", "1d", 0.5, 0.5, 0.5], ["S", "1c", 0.5, 0.5, 0]], "relaxed_in": "r²SCAN+rVV10", "starting_structure": "a calculated one from the Alexandria database"}, "values": {"gap_slope_with_pressure_meV_per_GPa": -45.7, "gap_slope_with_log_volume_eV": 1.79, "least_direct_gap_slope_with_log_volume_eV": 1.79, "hydrostatic_bulk_modulus_GPa": 39.2}, "ground_state": {"method": "r²SCAN+rVV10", "program": "dft", "energy_above_hull_meV_per_atom": 69, "band_gap_eV": 0.85, "band_gap_with_spin_orbit_eV": 0.67, "magnetic_order": "none"}, "notes_on_the_results": {"notes": ["With 2% less and more volume (steps of 0.02 in ln V), and the shape and atoms relaxed, the pressure changes by +0.82 and −0.75 GPa, which is a bulk modulus of 39.2 GPa. Each 1% of volume changes a by 0.34% and c by 0.32%.", "The r²SCAN+rVV10 gap changes by −37 meV when squeezed and by +35 meV when stretched, so dE/d ln V is 1.79 eV and dE/dP is −45.7 meV per GPa.", "The gap stays direct, so the least direct gap has nearly the same slope."]}, "run_times": {"this_property": ["r²SCAN+rVV10 relaxation in a fixed cell, 5 runs (9 atoms, 150 k-points): from 8 s (1 step) to 12 s (4 steps) on 16 vCPUs (AMD EPYC), summing to 46 s.", "r²SCAN+rVV10 single point with band energies, 3 runs (9 atoms, 72 k-points, bands at 15 k-points): 11 to 15 s each on 4 vCPUs (AMD EPYC), summing to 38 s.", "Together these used 15 vCPU-minutes."]}}